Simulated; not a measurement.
{"formula": "Ca3Ga4O9", "space_group": "Cmm2", "property": "spin–orbit splittings at the band edges", "method": {"name": "r²SCAN with spin–orbit coupling", "program": "dft", "known_error": "In our tests on 11 semiconductors with no atom heavier than tellurium, r²SCAN's split-off energies were typically 5% under the measured ones (in Carrier and Wei, arXiv:cond-mat/0403409), while its gaps are usually too narrow, and its spin splittings have had only one test against measurement (Sakano et al., arXiv:1205.3005)."}, "notes": ["The bands, and so the gap, were made self-consistent with spin–orbit coupling, with no atom moved.", "The remaining notes are on the crystal's structure and ground state.", "The gap in r²SCAN is typically 20 to 30% too narrow, by our tests."], "values": {"r²SCAN_gap_without_the_coupling_eV": 3.37, "r²SCAN_gap_with_the_coupling_eV": 3.37, "valence_top_at": "Γ", "conduction_bottom_at": "Γ", "valence_spin_splitting_meV": 0, "valence_spin_splitting_coefficient_α_eV_Å": "under 0.05", "conduction_spin_splitting_meV": 0, "conduction_spin_splitting_coefficient_α_eV_Å": "under 0.05"}, "structure": {"cell": {"a": 14.347, "b": 16.776, "c": 5.308}, "sites": [["Ca", "2a", 0, 0, 0], ["Ca", "4d", 0.2401, 0, 0.0519], ["Ca", "4e", 0, 0.4022, 0.0957], ["Ca", "8f", 0.1295, 0.2097, 0.0382], ["Ga", "4d", 0.3878, 0, 0.612], ["Ga", "4e", 0, 0.2624, 0.5321], ["Ga", "8f", 0.1088, 0.0941, 0.5149], ["Ga", "8f", 0.2005, 0.3346, 0.565], ["O", "2b", 0, 0.5, 0.7801], ["O", "4c", 0.25, 0.25, 0.7611], ["O", "4d", 0.1021, 0, 0.343], ["O", "4d", 0.3914, 0, 0.2727], ["O", "4e", 0, 0.1543, 0.4039], ["O", "4e", 0, 0.2718, 0.8691], ["O", "8f", 0.1006, 0.3048, 0.3646], ["O", "8f", 0.1133, 0.0899, 0.8506], ["O", "8f", 0.1697, 0.4149, 0.7782], ["O", "8f", 0.207, 0.1393, 0.3413]], "relaxed_in": "r²SCAN", "starting_structure": "a measured one from the Crystallography Open Database"}, "ground_state": {"method": "r²SCAN", "program": "dft", "energy_above_hull_meV_per_atom": 0, "magnetic_order": "none"}, "notes_on_the_results": {"notes": ["Without the coupling, neither edge is a threefold level that lies clear of the other bands, so no split-off energy is given.", "Spins at the valence edge: the band's two branches lie within 1 meV of each other. Near Γ they have no splitting that is linear in k, or one with a coefficient under 0.05 eV Å.", "Spins at the conduction edge: the band's two branches lie within 1 meV of each other. Near Γ they have no splitting that is linear in k, or one with a coefficient under 0.05 eV Å."]}, "run_times": {"this_property": ["r²SCAN+SOC single point with band energies (48 atoms, 16 k-points, with a search for the band edges): 36 min on 16 vCPUs (AMD EPYC)."]}}